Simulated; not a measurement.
{"material": "TaPd₃ on BAs(001)", "family": "metallic compounds on III–V and II–VI semiconductors", "design": {"semiconductor": "BAs", "face": "(001)", "contact": "TaPd3"}, "name": "TaPd₃ on BAs(001)", "semiconductor": "BAs", "semiconductor_face": "(001)", "contact": "TaPd3", "contact_structure": "relaxed from COD 1523443", "contact_space_group": "I4/mmm", "spin": "none, so any magnetic order is left out", "terminating_element": null, "segregated_element": null, "method": "Periodic cells of alternating semiconductor and contact, each with two interfaces and its own orientation of the contact, which takes the strain. The learned potential PET-MAD chose each cell's endings and arrangement. Our DFT code then relaxed all but the semiconductor's middle in r²SCAN (PAW, 480 eV). A barrier joins r²SCAN's Fermi level to the bulk's HSE06 band edges through the electrostatic potential in that middle, with spin–orbit coupling in the valence edge. It and the interface energy are means of the cell's two interfaces. The interface energy is against the bulk semiconductor and the strained contact, whose strain energy is the learned potential's, at the chemical potentials given, which are in the middle of any range that is left free, and against the pure element for any added atoms. That with no reservoir has each cell at the potentials that favour it least, of those that the two crystals allow. A relaxation has settled once its forces are under 0.12 eV/Å and the next step promises under 0.03 eV, or once they are under 0.35 eV/Å and two steps have gained under 0.03 eV.", "check_against_measurements": {"summary": "This method failed its comparison with measurements on such contacts. Against 47 published barriers of cleanly laid contacts on III–V crystals, nearly all pure metals and two on an antimony-covered face, it was 0.30 eV off (root mean square), and 0.19 eV too low on average. The difference between two contacts on one crystal was 0.22 eV off, which is worse than the 0.17 eV of predicting none, though the difference between two semiconductors under one metal did beat that. These compounds, the ordered alloys and interface energies are unchecked. So these values are this method's, and aren't known to be a real contact's.", "properties": {}}, "notes": ["arsenic's chemical potential is against its layers as r²SCAN relaxed them, which lie much further apart than in grey arsenic", "every interface is clean and at 0 K; the search lets the outer 3 to 4 Å of each crystal mix, which for a reactive metal can take up most or all of the contact, as that may be only 11 Å thick", "the search is short and can miss the lowest arrangement, and the barriers have no image lowering or band bending", "the k-mesh is shifted to leave out the zone's centre, so states at a band's very edge aren't sampled; a negative barrier means that the Fermi level lies in the band, and its size is rough", "VASP supplied the band edges' small steps from the k-mesh to the true extrema, and the spin–orbit shift"], "caution": "Some of these results are doubtful; see the notes after them.", "electron_barrier_eV": 1.49, "hole_barrier_eV": 0.27, "hse06_band_gap_eV": 1.76, "interface_energy_J_per_m2": 0.91, "interface_energy_with_no_reservoir_J_per_m2": 1.35, "values_are": "means over the cells", "cells_without_a_result": 0, "barrier_standard_error_eV": 0.08, "barrier_standard_error_is": "from the 0.14 eV by which such a contact's cells usually scatter", "chemical_potentials_against_the_elements_eV": {"B": -0.1, "As": -0.1, "Ta": -0.98, "Pd": -0.33}, "cells": [{"contact_face": "(001)", "contact_strains_percent": [-2.8, -2.8], "area_angstrom2": 57.3, "formula": "As45B40Pd44Ta12", "electron_barrier_eV": 1.56, "hole_barrier_eV": 0.2, "interface_energy_J_per_m2": 0.97, "k_mesh": [4, 4, 1], "largest_force_eV_per_angstrom": 0.075, "relaxation_settled": true, "thickest_mixed_layer_angstrom": 0.0, "contact_atoms": 56, "contact_atoms_over_3.6_angstrom_from_the_semiconductors": 40, "structure_from_the_learned_potential": {"lattice_angstrom": [[3.384, 6.769, 0.0], [-6.769, 3.384, 0.0], [2.302, 2.442, 35.816]], "species": ["Ta", "Ta", "Ta", "Ta", "Pd", "Pd", "Pd", "Pd", "Pd", "Pd", "Pd", "Pd", "Pd", "Pd", "Pd", "Pd", "As", "As", "As", "As", "As", "B", "B", "B", "B", "B", "As", "As", "As", "As", "As", "B", "B", "B", "B", "B", "As", "As", "As", "As", "As", "B", "B", "B", "B", "B", "As", "As", "As", "As", "As", "B", "B", "B", "B", "B", "As", "As", "As", "As", "As", "B", "B", "B", "B", "B", "As", "As", "As", "As", "As", "B", "B", "B", "B", "B", "As", "As", "As", "As", "As", "B", "B", "B", "B", "B", "As", "As", "As", "As", "As", "B", "B", "B", "B", "B", "As", "As", "As", "As", "As", "Pd", "Pd", "Pd", "Pd", "Pd", "Pd", "Pd", "Pd", "Pd", "Pd", "Pd", "Pd", "Ta", "Ta", "Ta", "Ta", "Pd", "Pd", "Pd", "Pd", "Pd", "Pd", "Pd", "Pd", "Pd", "Pd", "Pd", "Pd", "Ta", "Ta", "Ta", "Ta", "Pd", "Pd", "Pd", "Pd", "Pd", "Pd", "Pd", "Pd"], "cartesian_positions_angstrom": [[-5.012, 2.693, -13.213], [0.082, 4.406, -13.194], [-3.318, 6.074, -13.192], [-1.613, 0.994, -13.185], [-2.444, 3.529, -13.208], [-0.79, 6.932, -13.198], [0.894, 1.795, -13.143], [2.63, 5.291, -13.137], [-3.325, 1.833, -11.271], [-4.145, 4.39, -11.267], [-4.991, 6.915, -11.24], [-2.452, 7.75, -11.23], [-0.783, 2.696, -11.234], [-1.62, 5.229, -11.21], [0.896, 6.064, -11.187], [0.07, 0.171, -10.859], [-3.369, 8.559, -9.062], [-0.004, 4.725, -9.034], [-0.008, 1.876, -8.955], [-3.388, 4.666, -8.901], [-3.38, 2.126, -8.859], [1.703, 5.038, -7.858], [-1.662, 4.996, -7.78], [-1.722, 8.526, -7.785], [-5.079, 5.065, -7.749], [-1.688, 1.753, -7.729], [-1.682, 6.765, -6.663], [1.669, 6.757, -6.645], [-5.03, 6.773, -6.593], [-5.132, 3.394, -6.534], [-1.668, 3.389, -6.492], [-0.008, 6.765, -5.422], [-3.4, 3.39, -5.358], [-3.355, 6.768, -5.403], [-6.816, 3.382, -5.374], [0.04, 3.389, -5.36], [-3.389, 1.683, -4.196], [-3.382, 5.086, -4.185], [-3.386, 8.457, -4.192], [-0.002, 1.691, -4.182], [0.008, 5.087, -4.19], [1.692, 5.077, -2.992], [-1.692, 1.692, -2.992], [-1.692, 5.077, -2.992], [-1.692, 8.461, -2.992], [-5.077, 5.077, -2.992], [1.692, 6.769, -1.795], [-1.692, 3.384, -1.795], [-1.692, 6.769, -1.795], [-5.077, 3.384, -1.795], [1.692, 3.384, -1.795], [-3.384, 6.769, -0.598], [-6.769, 3.384, -0.598], [0.0, 3.384, -0.598], [0.0, 6.769, -0.598], [-3.384, 3.384, -0.598], [-3.384, 8.461, 0.598], [0.0, 1.692, 0.598], [0.0, 5.077, 0.598], [-3.384, 1.692, 0.598], [-3.384, 5.077, 0.598], [-1.692, 5.077, 1.795], [-1.692, 8.461, 1.795], [-5.077, 5.077, 1.795], [1.692, 5.077, 1.795], [-1.692, 1.692, 1.795], [-1.692, 6.769, 2.992], [-5.077, 3.384, 2.992], [-5.077, 6.769, 2.992], [1.692, 6.769, 2.992], [-1.692, 3.384, 2.992], [-0.002, 3.376, 4.188], [-0.0, 6.768, 4.184], [-3.387, 3.39, 4.188], [-3.386, 6.771, 4.186], [-3.383, 10.149, 4.19], [0.003, 5.072, 5.375], [-3.395, 1.695, 5.379], [-3.396, 5.086, 5.387], [-3.378, 8.458, 5.389], [0.011, 1.683, 5.393], [-1.7, 1.673, 6.553], [-1.697, 5.114, 6.554], [1.694, 5.028, 6.57], [-1.691, 8.488, 6.599], [-5.073, 5.067, 6.62], [-1.699, 3.406, 7.686], [1.681, 6.71, 7.728], [-1.695, 6.813, 7.789], [-5.066, 6.744, 7.841], [-5.072, 3.392, 7.858], [-0.063, 3.382, 8.923], [0.012, 6.76, 8.946], [3.319, 6.736, 8.978], [-3.306, 3.41, 8.976], [-3.347, 6.778, 9.053], [-0.43, 1.691, 10.054], [-2.977, 1.683, 10.097], [-0.188, 5.061, 10.149], [-3.039, 5.069, 10.226], [-3.49, 8.475, 10.256], [1.514, 5.136, 12.065], [-4.382, 5.963, 12.383], [-3.545, 3.448, 12.409], [-1.014, 4.283, 12.432], [-2.68, 9.386, 12.428], [-1.845, 6.845, 12.438], [0.678, 7.692, 12.461], [-0.151, 1.744, 12.469], [-3.606, 7.698, 14.327], [-0.11, 5.962, 14.336], [-5.247, 4.279, 14.391], [-1.844, 2.622, 14.402], [0.691, 3.455, 14.387], [-1.004, 8.519, 14.393], [-2.723, 5.149, 14.396], [2.372, 6.824, 14.415], [-3.549, 3.448, 16.458], [-0.162, 1.756, 16.45], [-1.856, 6.832, 16.42], [1.53, 5.139, 16.46], [0.681, 7.676, 16.448], [-2.704, 9.36, 16.45], [-1.006, 4.304, 16.447], [-4.393, 5.99, 16.448], [-1.016, 8.519, 18.503], [2.38, 6.833, 18.506], [-2.698, 5.144, 18.501], [0.68, 3.445, 18.504], [-3.547, 7.678, 18.511], [-0.164, 5.985, 18.51], [-5.241, 4.291, 18.509], [-1.856, 2.601, 18.508], [-2.701, 9.37, 20.592], [0.684, 7.677, 20.553], [-4.395, 5.982, 20.552], [-1.009, 4.29, 20.562], [-1.858, 6.832, 20.569], [1.539, 5.135, 20.562], [-3.557, 3.447, 20.557], [-0.16, 1.752, 20.569]]}, "structure_relaxed_in_r2scan": {"lattice_angstrom": [[3.384, 6.769, 0.0], [-6.769, 3.384, 0.0], [2.262, 2.438, 35.832]], "species": ["Ta", "Ta", "Ta", "Ta", "Pd", "Pd", "Pd", "Pd", "Pd", "Pd", "Pd", "Pd", "Pd", "Pd", "Pd", "Pd", "As", "As", "As", "As", "As", "B", "B", "B", "B", "B", "As", "As", "As", "As", "As", "B", "B", "B", "B", "B", "As", "As", "As", "As", "As", "B", "B", "B", "B", "B", "As", "As", "As", "As", "As", "B", "B", "B", "B", "B", "As", "As", "As", "As", "As", "B", "B", "B", "B", "B", "As", "As", "As", "As", "As", "B", "B", "B", "B", "B", "As", "As", "As", "As", "As", "B", "B", "B", "B", "B", "As", "As", "As", "As", "As", "B", "B", "B", "B", "B", "As", "As", "As", "As", "As", "Pd", "Pd", "Pd", "Pd", "Pd", "Pd", "Pd", "Pd", "Pd", "Pd", "Pd", "Pd", "Ta", "Ta", "Ta", "Ta", "Pd", "Pd", "Pd", "Pd", "Pd", "Pd", "Pd", "Pd", "Pd", "Pd", "Pd", "Pd", "Ta", "Ta", "Ta", "Ta", "Pd", "Pd", "Pd", "Pd", "Pd", "Pd", "Pd", "Pd"], "cartesian_positions_angstrom": [[-4.94, 2.699, -13.264], [0.129, 4.41, -13.212], [-3.301, 6.099, -13.188], [-1.601, 1.034, -13.19], [-2.397, 3.56, -13.205], [-0.772, 6.933, -13.182], [0.914, 1.804, -13.102], [2.686, 5.328, -13.084], [-3.258, 1.86, -11.285], [-4.126, 4.384, -11.255], [-4.93, 6.924, -11.182], [-2.378, 7.79, -11.184], [-0.732, 2.75, -11.17], [-1.624, 5.264, -11.216], [0.888, 6.068, -11.197], [0.064, 0.179, -10.819], [-3.403, 8.574, -9.066], [-0.021, 4.789, -9.067], [-0.019, 1.811, -8.927], [-3.402, 4.663, -8.897], [-3.388, 2.093, -8.884], [1.674, 5.034, -7.86], [-1.672, 4.993, -7.793], [-1.731, 8.512, -7.796], [-5.088, 5.056, -7.749], [-1.702, 1.744, -7.73], [-1.691, 6.758, -6.655], [1.655, 6.758, -6.628], [-5.04, 6.763, -6.589], [-5.141, 3.385, -6.532], [-1.667, 3.384, -6.498], [-0.018, 6.763, -5.414], [-3.401, 3.384, -5.362], [-3.362, 6.761, -5.402], [-6.821, 3.38, -5.372], [0.034, 3.388, -5.36], [-3.391, 1.682, -4.193], [-3.385, 5.08, -4.185], [-3.387, 8.453, -4.191], [-0.004, 1.69, -4.18], [0.005, 5.084, -4.188], [1.692, 5.077, -2.992], [-1.692, 1.692, -2.992], [-1.692, 5.077, -2.992], [-1.692, 8.461, -2.992], [-5.077, 5.077, -2.992], [1.692, 6.769, -1.795], [-1.692, 3.384, -1.795], [-1.692, 6.769, -1.795], [-5.077, 3.384, -1.795], [1.692, 3.384, -1.795], [-3.384, 6.769, -0.598], [-6.769, 3.384, -0.598], [0.0, 3.384, -0.598], [0.0, 6.769, -0.598], [-3.384, 3.384, -0.598], [-3.384, 8.461, 0.598], [0.0, 1.692, 0.598], [0.0, 5.077, 0.598], [-3.384, 1.692, 0.598], [-3.384, 5.077, 0.598], [-1.692, 5.077, 1.795], [-1.692, 8.461, 1.795], [-5.077, 5.077, 1.795], [1.692, 5.077, 1.795], [-1.692, 1.692, 1.795], [-1.692, 6.769, 2.992], [-5.077, 3.384, 2.992], [-5.077, 6.769, 2.992], [1.692, 6.769, 2.992], [-1.692, 3.384, 2.992], [-0.002, 3.375, 4.186], [0.002, 6.766, 4.184], [-3.384, 3.386, 4.187], [-3.384, 6.768, 4.186], [-3.383, 10.147, 4.189], [0.002, 5.069, 5.372], [-3.388, 1.69, 5.379], [-3.392, 5.081, 5.384], [-3.376, 8.454, 5.387], [0.009, 1.68, 5.389], [-1.693, 1.672, 6.556], [-1.695, 5.109, 6.555], [1.695, 5.022, 6.566], [-1.685, 8.481, 6.597], [-5.072, 5.055, 6.609], [-1.692, 3.406, 7.691], [1.69, 6.703, 7.727], [-1.687, 6.803, 7.784], [-5.067, 6.729, 7.822], [-5.066, 3.382, 7.849], [-0.053, 3.373, 8.923], [0.019, 6.755, 8.945], [3.333, 6.727, 8.99], [-3.301, 3.402, 8.987], [-3.343, 6.747, 9.051], [-0.402, 1.687, 10.076], [-2.971, 1.673, 10.094], [-0.12, 5.054, 10.122], [-3.101, 5.054, 10.259], [-3.502, 8.439, 10.255], [1.514, 5.116, 12.012], [-4.372, 5.937, 12.39], [-3.57, 3.424, 12.406], [-1.055, 4.317, 12.366], [-2.711, 9.442, 12.374], [-1.844, 6.888, 12.375], [0.696, 7.691, 12.449], [-0.164, 1.791, 12.478], [-3.634, 7.734, 14.276], [-0.107, 5.962, 14.297], [-5.236, 4.276, 14.373], [-1.866, 2.651, 14.397], [0.661, 3.445, 14.384], [-1.021, 8.516, 14.381], [-2.713, 5.179, 14.404], [2.383, 6.878, 14.456], [-3.555, 3.463, 16.464], [-0.161, 1.77, 16.463], [-1.864, 6.845, 16.418], [1.524, 5.154, 16.454], [0.672, 7.686, 16.442], [-2.708, 9.368, 16.457], [-1.01, 4.32, 16.456], [-4.397, 6.008, 16.431], [-1.018, 8.526, 18.511], [2.373, 6.847, 18.515], [-2.705, 5.159, 18.508], [0.681, 3.456, 18.512], [-3.554, 7.694, 18.516], [-0.165, 5.998, 18.511], [-5.236, 4.304, 18.51], [-1.864, 2.611, 18.513], [-2.705, 9.386, 20.604], [0.682, 7.692, 20.562], [-4.397, 5.997, 20.574], [-1.013, 4.298, 20.557], [-1.864, 6.849, 20.582], [1.538, 5.147, 20.57], [-3.567, 3.459, 20.566], [-0.158, 1.765, 20.591]]}}, {"contact_face": "(101)", "contact_strains_percent": [4.6, -5.2], "area_angstrom2": 68.7, "formula": "As61B54Pd47Ta12", "electron_barrier_eV": 1.52, "hole_barrier_eV": 0.24, "interface_energy_J_per_m2": 0.85, "k_mesh": [4, 4, 1], "largest_force_eV_per_angstrom": 0.068, "relaxation_settled": true, "thickest_mixed_layer_angstrom": 0.3, "contact_atoms": 59, "contact_atoms_over_3.6_angstrom_from_the_semiconductors": 40, "structure_from_the_learned_potential": {"lattice_angstrom": [[3.384, 6.769, 0.0], [-6.769, 6.769, 0.0], [0.153, -2.746, 37.223]], "species": ["Ta", "Ta", "Ta", "Ta", "Pd", "Pd", "Pd", "Pd", "Pd", "Pd", "Pd", "Pd", "Pd", "Pd", "Pd", "Pd", "As", "As", "As", "As", "As", "As", "B", "B", "B", "B", "B", "B", "As", "As", "As", "As", "As", "As", "B", "B", "B", "B", "B", "B", "As", "As", "As", "As", "As", "As", "B", "B", "B", "B", "B", "B", "As", "As", "As", "As", "As", "As", "B", "B", "B", "B", "B", "B", "As", "As", "As", "As", "As", "As", "B", "B", "B", "B", "B", "B", "As", "As", "As", "As", "As", "As", "B", "B", "B", "B", "B", "B", "As", "As", "As", "As", "As", "As", "B", "B", "B", "B", "B", "B", "As", "As", "As", "As", "As", "As", "B", "B", "B", "B", "B", "B", "As", "As", "As", "As", "As", "As", "B", "B", "B", "B", "B", "B", "As", "As", "As", "As", "As", "As", "Pd", "Pd", "Pd", "As", "Pd", "Pd", "Pd", "Pd", "Pd", "Pd", "Pd", "Pd", "Ta", "Ta", "Ta", "Ta", "Pd", "Pd", "Pd", "Pd", "Pd", "Pd", "Pd", "Pd", "Pd", "Pd", "Pd", "Pd", "Ta", "Ta", "Ta", "Ta", "Pd", "Pd", "Pd", "Pd", "Pd", "Pd", "Pd", "Pd", "Pd", "Pd", "Pd", "Pd"], "cartesian_positions_angstrom": [[-4.439, 10.001, -15.638], [-1.054, 6.617, -15.642], [-4.354, 4.928, -15.604], [-0.969, 1.542, -15.605], [-3.395, 7.349, -14.791], [-0.014, 3.963, -14.793], [0.056, 9.261, -14.893], [-3.332, 12.64, -14.897], [-2.452, 10.029, -14.039], [0.931, 6.642, -14.042], [-2.258, 5.07, -13.705], [-5.645, 8.451, -13.708], [-1.521, 2.078, -12.945], [-4.906, 5.468, -12.947], [2.064, 4.457, -13.048], [-1.317, 7.845, -13.046], [1.701, 6.721, -11.517], [-1.684, 10.107, -11.516], [-5.074, 7.162, -11.294], [-1.69, 3.776, -11.295], [-1.713, 6.394, -11.257], [-5.097, 9.777, -11.257], [3.35, 6.816, -10.208], [-0.034, 10.201, -10.208], [0.056, 6.717, -10.202], [-3.328, 10.102, -10.202], [-3.397, 6.784, -10.114], [-0.012, 3.399, -10.114], [0.004, 8.461, -9.038], [-3.38, 11.846, -9.037], [-0.064, 1.694, -8.954], [-3.449, 5.079, -8.954], [0.064, 5.082, -8.939], [-3.32, 8.467, -8.939], [-1.696, 5.08, -7.792], [-5.08, 8.465, -7.793], [-1.726, 11.846, -7.765], [-1.652, 8.464, -7.765], [1.658, 8.462, -7.766], [1.732, 5.08, -7.765], [-5.087, 6.776, -6.585], [-1.703, 3.39, -6.585], [-1.681, 6.768, -6.583], [-5.066, 10.153, -6.583], [1.695, 6.772, -6.573], [-1.69, 10.155, -6.573], [-6.77, 6.778, -5.377], [-0.0, 3.386, -5.392], [0.002, 6.761, -5.378], [-3.385, 3.394, -5.377], [-3.385, 6.77, -5.392], [-3.382, 10.146, -5.378], [0.001, 1.698, -4.187], [0.0, 5.074, -4.187], [0.001, 8.463, -4.189], [-3.384, 5.083, -4.187], [-3.384, 8.458, -4.187], [-3.384, 11.847, -4.188], [-5.077, 5.077, -2.992], [-5.077, 8.461, -2.992], [1.692, 5.077, -2.992], [-1.692, 1.692, -2.992], [-1.692, 5.077, -2.992], [-1.692, 8.461, -2.992], [-5.077, 6.769, -1.795], [-5.077, 10.154, -1.795], [1.692, 6.769, -1.795], [-1.692, 3.384, -1.795], [-1.692, 6.769, -1.795], [-1.692, 10.154, -1.795], [-3.384, 3.384, -0.598], [-3.384, 6.769, -0.598], [-3.384, 10.154, -0.598], [-6.769, 6.769, -0.598], [0.0, 3.384, -0.598], [0.0, 6.769, -0.598], [-3.384, 5.077, 0.598], [-3.384, 8.461, 0.598], [-3.384, 11.846, 0.598], [0.0, 1.692, 0.598], [0.0, 5.077, 0.598], [0.0, 8.461, 0.598], [-1.692, 1.692, 1.795], [-1.692, 5.077, 1.795], [-1.692, 8.461, 1.795], [-5.077, 5.077, 1.795], [-5.077, 8.461, 1.795], [1.692, 5.077, 1.795], [-1.692, 3.384, 2.992], [-1.692, 6.769, 2.992], [-1.692, 10.154, 2.992], [-5.077, 6.769, 2.992], [-5.077, 10.154, 2.992], [1.692, 6.769, 2.992], [-6.772, 6.767, 4.188], [0.003, 3.382, 4.183], [0.0, 6.767, 4.192], [-3.389, 3.383, 4.182], [-3.384, 6.769, 4.186], [-3.385, 10.153, 4.192], [0.001, 1.693, 5.377], [0.007, 5.067, 5.386], [-0.004, 8.466, 5.386], [-3.389, 5.074, 5.374], [-3.387, 8.46, 5.39], [-3.384, 11.847, 5.39], [-1.699, 5.058, 6.554], [-1.69, 1.702, 6.568], [-5.085, 8.45, 6.579], [-5.072, 5.091, 6.58], [-1.694, 8.462, 6.594], [1.698, 5.062, 6.6], [-1.692, 6.725, 7.746], [1.692, 6.792, 7.762], [-1.699, 10.185, 7.784], [-1.703, 3.389, 7.787], [-5.079, 10.113, 7.797], [-5.065, 6.775, 7.801], [-0.006, 6.745, 8.938], [-3.355, 6.755, 8.974], [3.381, 6.762, 8.975], [-0.018, 3.398, 8.981], [-0.01, 10.167, 8.99], [-3.384, 10.135, 9.006], [-0.243, 8.441, 10.124], [-0.135, 1.694, 10.132], [-3.599, 11.848, 10.172], [0.182, 5.097, 10.183], [-2.988, 8.417, 10.187], [-3.376, 5.086, 10.201], [-1.647, 5.856, 11.705], [-1.802, 11.35, 11.764], [1.54, 7.955, 11.777], [-5.225, 9.14, 11.943], [-4.046, 7.037, 12.593], [-0.931, 8.7, 12.613], [2.499, 5.356, 12.645], [-0.616, 3.608, 12.745], [-3.181, 4.524, 13.578], [0.203, 1.096, 13.591], [-3.286, 9.713, 13.58], [0.171, 6.346, 13.633], [-2.18, 12.197, 14.328], [1.173, 8.815, 14.35], [-2.184, 7.103, 14.428], [1.205, 3.812, 14.539], [2.237, 6.26, 15.333], [-4.532, 7.966, 15.327], [-1.176, 9.622, 15.273], [-1.167, 4.616, 15.36], [-0.144, 7.154, 16.248], [-0.175, 2.069, 16.205], [-3.513, 10.54, 16.249], [-3.576, 5.438, 16.196], [0.852, 4.65, 17.14], [-5.933, 6.35, 17.114], [-2.537, 8.029, 17.118], [-2.564, 2.951, 17.093], [-4.907, 8.88, 17.985], [-1.52, 10.58, 18.004], [-1.529, 5.506, 17.992], [1.862, 7.202, 18.004], [-3.874, 11.434, 18.895], [-3.888, 6.368, 18.853], [-0.495, 8.046, 18.89], [-0.51, 2.987, 18.85], [0.514, 5.551, 19.777], [-6.288, 7.238, 19.745], [-2.872, 8.932, 19.77], [-2.904, 3.852, 19.741], [1.479, 2.98, 20.634], [-1.858, 11.562, 20.671], [-1.904, 6.367, 20.641], [1.523, 8.181, 20.668]]}, "structure_relaxed_in_r2scan": {"lattice_angstrom": [[3.384, 6.769, 0.0], [-6.769, 6.769, 0.0], [0.117, -2.764, 37.199]], "species": ["Ta", "Ta", "Ta", "Ta", "Pd", "Pd", "Pd", "Pd", "Pd", "Pd", "Pd", "Pd", "Pd", "Pd", "Pd", "Pd", "As", "As", "As", "As", "As", "As", "B", "B", "B", "B", "B", "B", "As", "As", "As", "As", "As", "As", "B", "B", "B", "B", "B", "B", "As", "As", "As", "As", "As", "As", "B", "B", "B", "B", "B", "B", "As", "As", "As", "As", "As", "As", "B", "B", "B", "B", "B", "B", "As", "As", "As", "As", "As", "As", "B", "B", "B", "B", "B", "B", "As", "As", "As", "As", "As", "As", "B", "B", "B", "B", "B", "B", "As", "As", "As", "As", "As", "As", "B", "B", "B", "B", "B", "B", "As", "As", "As", "As", "As", "As", "B", "B", "B", "B", "B", "B", "As", "As", "As", "As", "As", "As", "B", "B", "B", "B", "B", "B", "As", "As", "As", "As", "As", "As", "Pd", "Pd", "Pd", "As", "Pd", "Pd", "Pd", "Pd", "Pd", "Pd", "Pd", "Pd", "Ta", "Ta", "Ta", "Ta", "Pd", "Pd", "Pd", "Pd", "Pd", "Pd", "Pd", "Pd", "Pd", "Pd", "Pd", "Pd", "Ta", "Ta", "Ta", "Ta", "Pd", "Pd", "Pd", "Pd", "Pd", "Pd", "Pd", "Pd", "Pd", "Pd", "Pd", "Pd"], "cartesian_positions_angstrom": [[-4.404, 10.021, -15.665], [-1.018, 6.633, -15.668], [-4.325, 4.932, -15.576], [-0.94, 1.545, -15.573], [-3.37, 7.337, -14.796], [0.012, 3.953, -14.798], [0.062, 9.27, -14.874], [-3.32, 12.648, -14.877], [-2.458, 10.079, -14.034], [0.928, 6.694, -14.041], [-2.186, 5.1, -13.729], [-5.574, 8.485, -13.73], [-1.46, 2.102, -12.949], [-4.841, 5.484, -12.945], [2.01, 4.508, -13.036], [-1.369, 7.893, -13.034], [1.686, 6.731, -11.51], [-1.697, 10.112, -11.506], [-5.081, 7.148, -11.263], [-1.695, 3.764, -11.263], [-1.732, 6.4, -11.271], [-5.115, 9.782, -11.272], [3.34, 6.807, -10.207], [-0.042, 10.192, -10.205], [0.04, 6.703, -10.21], [-3.345, 10.086, -10.209], [-3.4, 6.771, -10.108], [-0.015, 3.387, -10.109], [-0.006, 8.452, -9.036], [-3.392, 11.835, -9.037], [-0.069, 1.688, -8.944], [-3.454, 5.073, -8.943], [0.056, 5.072, -8.93], [-3.328, 8.456, -8.929], [-1.698, 5.075, -7.788], [-5.083, 8.46, -7.788], [-1.735, 11.84, -7.766], [-1.658, 8.458, -7.76], [1.649, 8.455, -7.766], [1.727, 5.074, -7.761], [-5.092, 6.77, -6.583], [-1.707, 3.386, -6.583], [-1.684, 6.762, -6.578], [-5.068, 10.147, -6.578], [1.69, 6.766, -6.571], [-1.695, 10.152, -6.572], [-6.774, 6.776, -5.378], [-0.003, 3.383, -5.39], [0.0, 6.757, -5.377], [-3.389, 3.391, -5.378], [-3.388, 6.768, -5.39], [-3.384, 10.142, -5.377], [-0.001, 1.695, -4.186], [-0.001, 5.071, -4.185], [-0.0, 8.46, -4.188], [-3.385, 5.079, -4.187], [-3.385, 8.456, -4.185], [-3.385, 11.844, -4.188], [-5.077, 5.077, -2.992], [-5.077, 8.461, -2.992], [1.692, 5.077, -2.992], [-1.692, 1.692, -2.992], [-1.692, 5.077, -2.992], [-1.692, 8.461, -2.992], [-5.077, 6.769, -1.795], [-5.077, 10.154, -1.795], [1.692, 6.769, -1.795], [-1.692, 3.384, -1.795], [-1.692, 6.769, -1.795], [-1.692, 10.154, -1.795], [-3.384, 3.384, -0.598], [-3.384, 6.769, -0.598], [-3.384, 10.154, -0.598], [-6.769, 6.769, -0.598], [0.0, 3.384, -0.598], [0.0, 6.769, -0.598], [-3.384, 5.077, 0.598], [-3.384, 8.461, 0.598], [-3.384, 11.846, 0.598], [0.0, 1.692, 0.598], [0.0, 5.077, 0.598], [0.0, 8.461, 0.598], [-1.692, 1.692, 1.795], [-1.692, 5.077, 1.795], [-1.692, 8.461, 1.795], [-5.077, 5.077, 1.795], [-5.077, 8.461, 1.795], [1.692, 5.077, 1.795], [-1.692, 3.384, 2.992], [-1.692, 6.769, 2.992], [-1.692, 10.154, 2.992], [-5.077, 6.769, 2.992], [-5.077, 10.154, 2.992], [1.692, 6.769, 2.992], [-6.771, 6.77, 4.188], [0.006, 3.384, 4.183], [0.002, 6.767, 4.193], [-3.387, 3.383, 4.183], [-3.383, 6.773, 4.187], [-3.383, 10.157, 4.192], [0.002, 1.696, 5.379], [0.012, 5.067, 5.388], [-0.001, 8.467, 5.386], [-3.386, 5.074, 5.373], [-3.382, 8.464, 5.389], [-3.381, 11.851, 5.392], [-1.694, 5.061, 6.553], [-1.686, 1.706, 6.571], [-5.081, 8.46, 6.575], [-5.068, 5.095, 6.581], [-1.69, 8.467, 6.59], [1.704, 5.069, 6.604], [-1.685, 6.732, 7.738], [1.699, 6.797, 7.769], [-1.697, 10.184, 7.783], [-1.7, 3.393, 7.783], [-5.075, 10.124, 7.798], [-5.057, 6.786, 7.788], [-0.005, 6.755, 8.942], [-3.345, 6.772, 8.97], [3.408, 6.765, 8.98], [-0.013, 3.417, 8.992], [-0.007, 10.164, 8.994], [-3.377, 10.136, 9.011], [-0.237, 8.442, 10.122], [-0.122, 1.71, 10.145], [-3.539, 11.853, 10.158], [0.126, 5.116, 10.2], [-2.994, 8.428, 10.219], [-3.385, 5.099, 10.183], [-1.691, 5.846, 11.719], [-1.784, 11.348, 11.753], [1.544, 7.938, 11.776], [-5.281, 9.163, 11.979], [-4.048, 7.055, 12.591], [-0.922, 8.675, 12.604], [2.496, 5.314, 12.607], [-0.652, 3.597, 12.769], [-3.201, 4.544, 13.591], [0.189, 1.076, 13.59], [-3.271, 9.689, 13.555], [0.175, 6.328, 13.614], [-2.197, 12.182, 14.308], [1.162, 8.814, 14.325], [-2.176, 7.11, 14.426], [1.204, 3.803, 14.535], [2.24, 6.238, 15.308], [-4.534, 7.957, 15.317], [-1.178, 9.605, 15.256], [-1.168, 4.606, 15.357], [-0.143, 7.147, 16.243], [-0.177, 2.067, 16.202], [-3.515, 10.538, 16.242], [-3.58, 5.428, 16.196], [0.847, 4.65, 17.118], [-5.944, 6.35, 17.098], [-2.54, 8.036, 17.103], [-2.577, 2.945, 17.085], [-4.915, 8.87, 17.969], [-1.532, 10.571, 17.992], [-1.539, 5.504, 17.98], [1.852, 7.194, 17.992], [-3.877, 11.428, 18.88], [-3.894, 6.365, 18.838], [-0.5, 8.037, 18.878], [-0.517, 2.989, 18.833], [0.512, 5.564, 19.764], [-6.301, 7.249, 19.724], [-2.879, 8.939, 19.757], [-2.923, 3.856, 19.722], [1.469, 2.989, 20.619], [-1.875, 11.567, 20.658], [-1.918, 6.367, 20.631], [1.508, 8.183, 20.655]]}}, {"contact_face": "(100)", "contact_strains_percent": [-2.8, -5.5], "area_angstrom2": 57.3, "formula": "As52B45Pd42Ta12", "electron_barrier_eV": 1.4, "hole_barrier_eV": 0.36, "interface_energy_J_per_m2": 0.93, "k_mesh": [4, 4, 1], "largest_force_eV_per_angstrom": 0.116, "relaxation_settled": true, "thickest_mixed_layer_angstrom": 0.6, "contact_atoms": 54, "contact_atoms_over_3.6_angstrom_from_the_semiconductors": 32, "structure_from_the_learned_potential": {"lattice_angstrom": [[3.384, 6.769, 0.0], [-6.769, 3.384, 0.0], [-1.905, 2.426, 38.372]], "species": ["Pd", "Pd", "Pd", "Pd", "Ta", "Pd", "Ta", "Pd", "As", "Pd", "Pd", "Pd", "Pd", "Pd", "Ta", "Pd", "As", "As", "As", "As", "As", "B", "B", "B", "B", "B", "As", "As", "As", "As", "As", "B", "B", "B", "B", "B", "As", "As", "As", "As", "As", "B", "B", "B", "B", "B", "As", "As", "As", "As", "As", "B", "B", "B", "B", "B", "As", "As", "As", "As", "As", "B", "B", "B", "B", "B", "As", "As", "As", "As", "As", "B", "B", "B", "B", "B", "As", "As", "As", "As", "As", "B", "B", "B", "B", "B", "As", "As", "As", "As", "As", "B", "B", "B", "B", "B", "As", "As", "As", "As", "As", "B", "B", "B", "B", "B", "As", "As", "As", "As", "As", "Pd", "Pd", "Pd", "Pd", "Pd", "Pd", "Ta", "As", "Ta", "Pd", "Pd", "Pd", "Pd", "Ta", "Pd", "Pd", "Pd", "Pd", "Pd", "Pd", "Pd", "Pd", "Ta", "Ta", "Pd", "Pd", "Pd", "Pd", "Pd", "Pd", "Ta", "Ta", "Pd", "Pd", "Pd", "Pd", "Pd", "Pd", "Ta", "Ta"], "cartesian_positions_angstrom": [[0.649, 3.021, -15.694], [2.331, 6.368, -15.714], [-1.953, 2.18, -15.745], [-5.257, 3.855, -15.716], [-2.757, 4.718, -15.631], [-0.235, 5.562, -15.662], [-1.088, 8.076, -15.621], [-3.603, 7.217, -15.618], [-0.371, 1.316, -13.931], [-3.55, 3.061, -13.672], [-1.974, 6.364, -13.642], [-0.92, 3.78, -13.626], [0.666, 7.27, -13.632], [-2.742, 8.978, -13.585], [1.553, 4.793, -13.556], [-4.8, 5.463, -13.325], [-5.046, 3.516, -11.536], [1.625, 6.46, -11.399], [-1.648, 3.868, -11.285], [1.724, 3.524, -11.295], [-1.704, 6.384, -11.231], [-0.001, 0.012, -10.299], [-3.407, 3.434, -10.23], [0.01, 6.69, -10.13], [0.016, 3.438, -10.117], [-3.38, 6.749, -10.094], [-3.373, 1.7, -9.054], [-0.029, 1.687, -9.032], [-3.341, 8.492, -9.002], [-3.432, 5.062, -8.924], [0.03, 5.073, -8.869], [-1.7, 1.693, -7.812], [-1.666, 8.479, -7.804], [-5.121, 5.066, -7.77], [1.738, 5.088, -7.747], [-1.708, 5.068, -7.744], [-1.693, 6.783, -6.588], [1.7, 6.785, -6.58], [-5.08, 3.382, -6.579], [-1.697, 3.37, -6.578], [-5.072, 6.766, -6.577], [0.001, 6.774, -5.388], [-3.387, 3.382, -5.383], [-3.382, 6.769, -5.382], [-6.768, 3.387, -5.379], [-0.001, 3.385, -5.383], [-3.386, 1.692, -4.187], [-3.38, 5.076, -4.189], [-3.387, 8.462, -4.187], [0.004, 1.695, -4.186], [-0.001, 5.08, -4.191], [1.692, 5.077, -2.992], [-1.692, 1.692, -2.992], [-1.692, 5.077, -2.992], [-1.692, 8.461, -2.992], [-5.077, 5.077, -2.992], [1.692, 6.769, -1.795], [-1.692, 3.384, -1.795], [-1.692, 6.769, -1.795], [-5.077, 3.384, -1.795], [1.692, 3.384, -1.795], [-3.384, 6.769, -0.598], [-6.769, 3.384, -0.598], [0.0, 3.384, -0.598], [0.0, 6.769, -0.598], [-3.384, 3.384, -0.598], [-3.384, 8.461, 0.598], [0.0, 1.692, 0.598], [0.0, 5.077, 0.598], [-3.384, 1.692, 0.598], [-3.384, 5.077, 0.598], [-1.692, 5.077, 1.795], [-1.692, 8.461, 1.795], [-5.077, 5.077, 1.795], [1.692, 5.077, 1.795], [-1.692, 1.692, 1.795], [-1.692, 6.769, 2.992], [-5.077, 3.384, 2.992], [-5.077, 6.769, 2.992], [1.692, 6.769, 2.992], [-1.692, 3.384, 2.992], [0.0, 3.388, 4.188], [-0.004, 6.772, 4.188], [-3.385, 3.381, 4.184], [-3.382, 6.762, 4.19], [-3.387, 10.151, 4.186], [-0.016, 5.084, 5.386], [-3.389, 1.696, 5.386], [-3.372, 5.064, 5.384], [-3.374, 8.459, 5.383], [-0.005, 1.692, 5.38], [1.688, 5.097, 6.545], [-5.069, 5.029, 6.552], [-1.684, 8.431, 6.601], [-1.702, 1.74, 6.578], [-1.698, 5.075, 6.621], [-5.088, 6.746, 7.667], [1.694, 6.823, 7.728], [-5.06, 3.337, 7.802], [-1.699, 6.751, 7.845], [-1.704, 3.409, 7.857], [0.056, 3.359, 8.936], [-0.008, 0.007, 8.926], [-3.478, 6.769, 8.926], [0.047, 6.772, 8.984], [-3.405, 3.378, 9.11], [-3.779, 8.475, 10.045], [0.466, 5.043, 10.053], [0.228, 1.676, 10.146], [-3.778, 5.166, 10.206], [0.086, 8.393, 10.295], [-1.312, 1.265, 12.219], [-2.741, 6.088, 12.371], [0.154, 4.697, 12.42], [-5.445, 5.507, 12.408], [-4.7, 2.882, 12.449], [-3.875, 8.698, 12.465], [-0.439, 7.212, 12.557], [-2.148, 3.665, 12.722], [-6.368, 3.752, 14.399], [1.297, 6.288, 14.466], [-0.409, 2.886, 14.494], [-2.168, 7.966, 14.506], [-3.853, 4.602, 14.529], [-4.672, 7.122, 14.462], [-2.98, 2.027, 14.496], [-1.278, 5.447, 14.627], [-4.65, 2.887, 16.552], [-2.979, 6.289, 16.579], [-3.816, 8.839, 16.54], [-5.522, 5.425, 16.532], [-1.302, 1.219, 16.55], [0.42, 4.596, 16.566], [-0.432, 7.13, 16.549], [-2.12, 3.754, 16.6], [1.279, 6.278, 18.6], [-0.41, 2.889, 18.594], [-1.281, 5.438, 18.601], [-2.974, 2.055, 18.6], [-2.147, 7.988, 18.602], [-3.845, 4.604, 18.599], [-4.664, 7.136, 18.602], [-6.359, 3.743, 18.597], [-2.963, 6.288, 20.64], [-4.653, 2.888, 20.631], [-5.521, 5.438, 20.638], [-3.821, 8.828, 20.666], [0.405, 4.608, 20.64], [-1.301, 1.208, 20.636], [-2.118, 3.752, 20.622], [-0.438, 7.125, 20.662]]}, "structure_relaxed_in_r2scan": {"lattice_angstrom": [[3.384, 6.769, 0.0], [-6.769, 3.384, 0.0], [-1.904, 2.415, 38.381]], "species": ["Pd", "Pd", "Pd", "Pd", "Ta", "Pd", "Ta", "Pd", "As", "Pd", "Pd", "Pd", "Pd", "Pd", "Ta", "Pd", "As", "As", "As", "As", "As", "B", "B", "B", "B", "B", "As", "As", "As", "As", "As", "B", "B", "B", "B", "B", "As", "As", "As", "As", "As", "B", "B", "B", "B", "B", "As", "As", "As", "As", "As", "B", "B", "B", "B", "B", "As", "As", "As", "As", "As", "B", "B", "B", "B", "B", "As", "As", "As", "As", "As", "B", "B", "B", "B", "B", "As", "As", "As", "As", "As", "B", "B", "B", "B", "B", "As", "As", "As", "As", "As", "B", "B", "B", "B", "B", "As", "As", "As", "As", "As", "B", "B", "B", "B", "B", "As", "As", "As", "As", "As", "Pd", "Pd", "Pd", "Pd", "Pd", "Pd", "Ta", "As", "Ta", "Pd", "Pd", "Pd", "Pd", "Ta", "Pd", "Pd", "Pd", "Pd", "Pd", "Pd", "Pd", "Pd", "Ta", "Ta", "Pd", "Pd", "Pd", "Pd", "Pd", "Pd", "Ta", "Ta", "Pd", "Pd", "Pd", "Pd", "Pd", "Pd", "Ta", "Ta"], "cartesian_positions_angstrom": [[0.629, 3.039, -15.704], [2.34, 6.379, -15.734], [-1.971, 2.186, -15.732], [-5.25, 3.872, -15.694], [-2.751, 4.724, -15.599], [-0.23, 5.583, -15.676], [-1.097, 8.102, -15.587], [-3.612, 7.214, -15.6], [-0.329, 1.372, -13.899], [-3.557, 3.046, -13.635], [-1.925, 6.402, -13.665], [-0.937, 3.811, -13.634], [0.713, 7.27, -13.648], [-2.777, 9.024, -13.567], [1.532, 4.772, -13.564], [-4.691, 5.499, -13.4], [-5.04, 3.543, -11.514], [1.611, 6.508, -11.412], [-1.653, 3.837, -11.293], [1.716, 3.432, -11.301], [-1.713, 6.381, -11.235], [-0.012, 0.021, -10.3], [-3.406, 3.424, -10.221], [0.0, 6.691, -10.133], [0.016, 3.418, -10.127], [-3.386, 6.74, -10.104], [-3.378, 1.691, -9.036], [-0.032, 1.685, -9.009], [-3.354, 8.483, -9.003], [-3.432, 5.061, -8.915], [0.036, 5.064, -8.879], [-1.705, 1.689, -7.799], [-1.673, 8.473, -7.802], [-5.12, 5.064, -7.762], [1.736, 5.084, -7.749], [-1.704, 5.063, -7.746], [-1.692, 6.776, -6.587], [1.698, 6.778, -6.576], [-5.083, 3.377, -6.576], [-1.699, 3.371, -6.575], [-5.073, 6.765, -6.572], [0.0, 6.771, -5.387], [-3.389, 3.38, -5.38], [-3.382, 6.766, -5.382], [-6.769, 3.384, -5.378], [-0.002, 3.385, -5.382], [-3.387, 1.691, -4.186], [-3.381, 5.075, -4.187], [-3.388, 8.459, -4.186], [0.004, 1.693, -4.185], [-0.003, 5.078, -4.189], [1.692, 5.077, -2.992], [-1.692, 1.692, -2.992], [-1.692, 5.077, -2.992], [-1.692, 8.461, -2.992], [-5.077, 5.077, -2.992], [1.692, 6.769, -1.795], [-1.692, 3.384, -1.795], [-1.692, 6.769, -1.795], [-5.077, 3.384, -1.795], [1.692, 3.384, -1.795], [-3.384, 6.769, -0.598], [-6.769, 3.384, -0.598], [0.0, 3.384, -0.598], [0.0, 6.769, -0.598], [-3.384, 3.384, -0.598], [-3.384, 8.461, 0.598], [0.0, 1.692, 0.598], [0.0, 5.077, 0.598], [-3.384, 1.692, 0.598], [-3.384, 5.077, 0.598], [-1.692, 5.077, 1.795], [-1.692, 8.461, 1.795], [-5.077, 5.077, 1.795], [1.692, 5.077, 1.795], [-1.692, 1.692, 1.795], [-1.692, 6.769, 2.992], [-5.077, 3.384, 2.992], [-5.077, 6.769, 2.992], [1.692, 6.769, 2.992], [-1.692, 3.384, 2.992], [0.002, 3.39, 4.187], [-0.003, 6.775, 4.186], [-3.383, 3.385, 4.183], [-3.381, 6.766, 4.189], [-3.386, 10.153, 4.184], [-0.01, 5.088, 5.382], [-3.386, 1.701, 5.382], [-3.372, 5.067, 5.383], [-3.374, 8.461, 5.383], [0.0, 1.693, 5.375], [1.689, 5.097, 6.542], [-5.066, 5.037, 6.551], [-1.679, 8.443, 6.598], [-1.698, 1.742, 6.569], [-1.692, 5.085, 6.612], [-5.082, 6.746, 7.668], [1.704, 6.828, 7.715], [-5.053, 3.348, 7.803], [-1.693, 6.763, 7.832], [-1.694, 3.416, 7.841], [0.06, 3.364, 8.941], [-0.009, 0.017, 8.926], [-3.468, 6.779, 8.924], [0.06, 6.776, 8.978], [-3.385, 3.406, 9.111], [-3.773, 8.489, 10.045], [0.47, 5.052, 10.055], [0.169, 1.68, 10.145], [-3.69, 5.187, 10.219], [0.124, 8.406, 10.287], [-1.365, 1.337, 12.141], [-2.808, 6.113, 12.401], [0.181, 4.662, 12.432], [-5.475, 5.448, 12.374], [-4.66, 2.846, 12.461], [-3.87, 8.74, 12.492], [-0.486, 7.154, 12.529], [-2.154, 3.715, 12.765], [-6.376, 3.731, 14.386], [1.287, 6.27, 14.483], [-0.398, 2.866, 14.488], [-2.171, 7.951, 14.528], [-3.878, 4.591, 14.545], [-4.674, 7.11, 14.434], [-2.986, 2.003, 14.502], [-1.29, 5.437, 14.625], [-4.659, 2.875, 16.56], [-2.993, 6.28, 16.59], [-3.828, 8.83, 16.55], [-5.53, 5.417, 16.55], [-1.306, 1.216, 16.557], [0.408, 4.582, 16.565], [-0.434, 7.124, 16.533], [-2.135, 3.745, 16.593], [1.273, 6.269, 18.608], [-0.423, 2.888, 18.605], [-1.285, 5.44, 18.6], [-2.978, 2.04, 18.609], [-2.152, 7.984, 18.608], [-3.844, 4.591, 18.608], [-4.675, 7.13, 18.612], [-6.364, 3.742, 18.598], [-2.972, 6.28, 20.641], [-4.664, 2.887, 20.642], [-5.525, 5.437, 20.647], [-3.828, 8.82, 20.678], [0.396, 4.604, 20.647], [-1.298, 1.2, 20.644], [-2.123, 3.741, 20.626], [-0.444, 7.124, 20.692]]}}], "notes_on_the_results": {"notes": ["in cells 1, 2 and 3 the two interfaces together are rich in the semiconductor's anions, as the search could choose among a face's endings and add atoms; a real contact with fewer to draw on could have another barrier", "at hole barriers under 0.23 eV the Fermi level is inside r²SCAN's own valence band, whose holes may hold the barrier up", "the search could add or remove atoms at the chemical potentials given, as if from a reservoir, and the interface energy includes what that gained; had the two crystals been their only source, with pure elements left over, the same cells would give 1.35 J/m², or less if those elements reacted in turn"]}, "run_times": ["structure search with the learned potential PET-MAD, 3 runs (141 to 174 atoms): 599 to 982 s each on 16 vCPUs (AMD EPYC, Intel Xeon).", "r²SCAN relaxation in our DFT code, 3 runs (141 to 174 atoms): 175 to 296 s each on 16 vCPUs (AMD EPYC).", "r²SCAN single point in our DFT code (141 atoms): 800 s on 16 vCPUs (AMD EPYC).", "r²SCAN single point in our DFT code, 2 runs (151 to 174 atoms): 370 to 373 s each on 16 vCPUs (AMD EPYC)."]}